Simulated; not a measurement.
{"formula": "C16H24Cl4CuN2", "space_group": "C2", "property": "relaxed structure and formation energy", "method": {"name": "r²SCAN+rVV10", "program": "dft", "known_error": "On molecular and organic crystals with hydrogen in our tests, none with a Hubbard U, it put 14 formation energies 0.1 eV per atom below their measured enthalpies, and made volumes 5% too small, on average. Its competing phases and elements may have used any of our builds. Put on one zero, their energies agreed within 0.13 meV per atom in nine of ten, but about one magnetic run in fifty ended in another state."}, "notes": ["The hull is built from a list of measured and predicted phases of these elements, in the same method. Most of those were relaxed by a learned potential and then loosely by DFT, which in a few left the potential's cell as it was.", "In our tests the cohesive energies of 22 transition metals missed by 0.4 eV per atom on average, and a compound carries its elements' errors in proportion.", "The formation energy leaves out zero-point energy, which matters with so much hydrogen, and in our tests those of compounds rich in N–H bonds lay 0.06 to 0.19 eV per atom below their measured enthalpies.", "The cohesive energy is relative to free atoms, and not to free molecules.", "An organic compound can lie far above the hull and still keep, since its bonds change only over high barriers.", "The groups are judged by their atoms' distances, and leave out bonds to metals.", "A label such as H1 counts that element's sites, in the structure's order.", "The formation energy is relative to N₂ molecules, H₂ molecules, fcc Cu, graphite and Cl₂ molecules.", "Our list of phases has no other structure of this formula, so none was compared.", "r²SCAN binds monovalent Cu in halides too weakly against divalent Cu and the metal, by 0.3 to 0.5 eV for each Cu atom in our tests against measurement. So it makes the real CuCl, CuBr and CuI unstable, and halides with less Cu too stable.", "Without a U, the gap in r²SCAN+rVV10 of a compound with moments on an open d shell can be several times too narrow.", "r²SCAN+rVV10 can choose the wrong magnetic order, or give one to a crystal that really has none."], "caution": "Some of these results are doubtful; see the notes after them.", "values": {"formation_energy_eV_per_atom": -0.237, "energy_above_hull_meV_per_atom": 104, "cohesive_energy_eV_per_atom": 4.46, "band_gap_eV": 1.29, "gap_is_direct": false, "least_direct_gap_eV": 1.76, "density_g_per_cm3": 1.52, "volume_Å3_per_atom": 10.44, "magnetic_order": "ferromagnetic", "kind_of_order_is_decided_in_this_method": false, "net_moment_μB_per_formula_unit": 1.0, "covalent_groups_of_non_metals_per_formula_unit": {"C8H12N": 2}, "dimensions_of_bonding": 0, "is_polar": true, "nearest_neighbours_Å": {"N–H": 1.03, "H–C": 1.08, "C–C": 1.39, "H–Cl": 2.17, "Cu–Cl": 2.25}, "neighbours": {"N": "3 H at 1.03 Å and 1 C at 1.50 Å", "H1, H2, H3, H4, H6, H8, H9, H10 and H11": "1 C at 1.08 to 1.09 Å", "H5": "1 N at 1.03 Å, facing 1 Cl at 2.17 Å (N–H···Cl 157°)", "H7 and H12": "1 N at 1.03 Å, facing 1 Cl at 2.27 to 2.42 Å (N–H···Cl 148 to 149°)", "Cu": "4 Cl (2 at 2.25 and 2 at 2.26 Å) [CuCl₄, with angles of 92, 93, 96 and 152°]", "C1, C2, C4, C5 and C8": "1 H at 1.08 to 1.09 Å and 2 C at 1.39 to 1.40 Å (C–C–C 120 to 121°)", "C3": "1 H at 1.09 Å, 1 N at 1.50 Å and 2 C at 1.51 and 1.52 Å", "C6": "3 H at 1.09 Å and 1 C at 1.52 Å", "C7": "3 C (1 at 1.39, 1 at 1.40 and 1 at 1.51 Å)", "Cl1": "1 H at 2.17 Å (bonded to another atom) and 1 Cu at 2.25 Å", "Cl2": "1 Cu at 2.26 Å"}, "lowest_mixture_of_other_formulas": [{"formula": "CH4", "space_group": "I-43m", "share_of_atoms": 0.425, "formation_energy_eV_per_atom": -0.258, "structure_is_from": "the Materials Project"}, {"formula": "NH4Cl", "space_group": "P-43m", "share_of_atoms": 0.255, "formation_energy_eV_per_atom": -0.706, "structure_is_from": "the Materials Project"}, {"formula": "C", "share_of_atoms": 0.255}, {"formula": "CuCl2", "space_group": "C2/m", "share_of_atoms": 0.064, "formation_energy_eV_per_atom": -0.804, "structure_is_from": "the Materials Project"}], "energy_above_that_mixture_meV_per_atom": 104}, "measured": ["Measured at an unlisted temperature: a = 10.546 Å, b = 7.245 Å, c = 13.915 Å and β = 95.84° (RSC Adv., 2016; COD 7225526). The relaxed volume is 7.2% smaller. In the measured cell, the relaxed fractional coordinates put every atom but H within 0.17 Å of its measured place, and every H within 0.36 Å. A measured place of H is often rough, above all where it was found with X-rays, which hardly see H and put it too near the atom that it is bonded to.", "Measured: optical gap 2.53 eV (ligand-to-metal charge-transfer edge).", "Measured: volume 11.25 Å³/atom (293 K, diffraction).", "Measured: volume 11.23 Å³/atom (293 K, diffraction)."], "structure": {"cell": {"a": 10.096, "b": 7.135, "c": 13.676, "beta": 95.25}, "sites": [["N", "4c", 0.1578, 0.0113, 0.1363], ["H", "4c", -0.0056, 0.8247, 0.3449], ["H", "4c", 0.0207, 0.0655, 0.2366], ["H", "4c", 0.0189, 0.2391, 0.5946], ["H", "4c", 0.0861, 0.5813, 0.4615], ["H", "4c", 0.1143, 0.8833, 0.118], ["H", "4c", 0.1089, 0.4796, 0.7119], ["H", "4c", 0.12, 0.1062, 0.0842], ["H", "4c", 0.1279, 0.3659, 0.2118], ["H", "4c", 0.1699, 0.3002, 0.3355], ["H", "4c", 0.1714, 0.0381, 0.508], ["H", "4c", 0.2128, 0.7724, 0.7516], ["H", "4c", 0.2582, 1.0012, 0.1299], ["Cu", "2a", 0, 0.4488, 0], ["C", "4c", 0.1013, 0.8063, 0.3586], ["C", "4c", 0.1257, 0.2581, 0.6075], ["C", "4c", 0.129, 0.0664, 0.2381], ["C", "4c", 0.1525, 0.6701, 0.4242], ["C", "4c", 0.1765, 0.3946, 0.6731], ["C", "4c", 0.1817, 0.2632, 0.2595], ["C", "4c", 0.1861, 0.9198, 0.3095], ["C", "4c", 0.2108, 0.1456, 0.5586], ["Cl", "4c", 0.0323, 0.6602, 0.8828], ["Cl", "4c", 0.1233, 0.2285, 0.9313]], "relaxed_in": "r²SCAN+rVV10", "before_relaxation": {"source": "a measured one from the Crystallography Open Database", "space_group": "C2", "cell": {"a": 10.546, "b": 7.245, "c": 13.915, "beta": 95.84}, "sites": [["N", "4c", 0.1593, 0, 0.132], ["H", "4c", 0.021, 0.8309, 0.3438], ["H", "4c", 0.042, 0.0629, 0.235], ["H", "4c", 0.0461, 0.2402, 0.5994], ["H", "4c", 0.1024, 0.6141, 0.4552], ["H", "4c", 0.1225, 0.8912, 0.1186], ["H", "4c", 0.1252, 0.4601, 0.711], ["H", "4c", 0.1271, 0.0836, 0.0894], ["H", "4c", 0.1485, 0.3361, 0.2008], ["H", "4c", 0.1669, 0.2974, 0.3122], ["H", "4c", 0.181, 0.0763, 0.5141], ["H", "4c", 0.2225, 0.7543, 0.7516], ["H", "4c", 0.2429, 0.9904, 0.1289], ["Cu", "2a", 0, 0.4537, 0], ["C", "4c", 0.1087, 0.8143, 0.355], ["C", "4c", 0.1335, 0.2599, 0.6102], ["C", "4c", 0.1345, 0.0591, 0.2323], ["C", "4c", 0.1573, 0.6848, 0.4221], ["C", "4c", 0.1811, 0.3913, 0.6778], ["C", "4c", 0.1867, 0.2551, 0.2501], ["C", "4c", 0.1891, 0.9195, 0.3044], ["C", "4c", 0.2137, 0.1609, 0.5604], ["Cl", "4c", 0.0325, 0.6605, 0.8858], ["Cl", "4c", 0.1187, 0.236, 0.9348]]}}, "notes_on_the_results": {"notes": ["DFT reaches this structure both by itself and after a learned potential has taken the relaxation's first steps. No distortion of lower symmetry was looked for, except any that an order of spins or orbitals brings, so the crystal may be unstable against one.", "Another state ties with parallel spins, which are shown by convention.", "The lowest orders that were compared lie within 1 meV per magnetic atom of each other, so in this method the crystal would order only below about 10 K, if at all, unless other pairs of spins couple more strongly.", "Its volume ends 7% smaller than in the measured structure from which it began. The calculation leaves out thermal and zero-point expansion.", "The strongest bonds, judged by their lengths, form separate C₈H₁₂N and CuCl₄ groups, and the shortest contact between those is H–H at 2.11 Å. That joins two of one kind of part, and not parts of different kinds. Between atoms other than H it is N–Cl at 3.15 Å.", "The magnetic order is undecided, since the lowest states are too close to rank with confidence.", "The gap depends on the order: in r²SCAN+rVV10 and on the same k-points, another state, with opposed spins and no net moment, has a gap that is 0.06 eV wider.", "The band gap runs from the top of the valence bands at the zone-boundary point k = (1, 0, 0) in the majority spin to the bottom of the conduction bands at the zone-boundary point k = (0.5, 0.5, 0) in the other. The least direct gap within one spin lies at a point near k = (0.47, 0, −0.53). Here k is in the reciprocal axes of the conventional cell."]}, "run_times": {"relaxation_and_ground_state": ["The learned potential PET-MAD, first guess at the structure, which DFT may not use (47 atoms): 26 s on 4 vCPUs (AMD EPYC).", "r²SCAN+rVV10 single point, 12 runs: from 8 s (47 atoms, 16 k-points, light settings) to 22 s (94 atoms, 8 k-points, spin-polarised, light settings) on 16 vCPUs (AMD EPYC), summing to 2.6 min.", "r²SCAN+rVV10 relaxation, 6 runs (spin-polarised): from 17 s (47 atoms, 24 k-points, 2 steps) to 1.7 min (94 atoms, 54 k-points, 2 steps) on 16 vCPUs (AMD EPYC), summing to 5.1 min.", "r²SCAN+rVV10 single point with band energies, 2 runs (47 atoms, 108 k-points, spin-polarised): 54 s (bands at 39 k-points) and 55 s (bands at 51 k-points) on 16 vCPUs (AMD EPYC).", "Together these used 2.6 vCPU-hours."]}}